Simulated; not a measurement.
{"formula": "Ti4C3Sb", "space_group": "P6_3/mmc", "property": "electric field gradients and quadrupole couplings", "method": {"name": "r²SCAN", "program": "dft", "known_error": "In our tests on 74 crystals, 83 quadrupole couplings of various elements lay typically 10% from the measured ones, and within 25% four times in five, though small ones can be far off."}, "notes": ["The gradients are for atoms at rest. Vzz is the tensor's principal value of largest size. A coupling is the size of eQVzz/h, for the isotope's tabulated quadrupole moment Q (Stone, IAEA, INDC(NDS)-0833, 2021). A site's number counts its element's sites in the structure's order.", "Spin–orbit coupling is left out, which can move the gradients at and beside Sb. In our tests it moved some heavy elements' by next to nothing, and Bi's in Bi₂Se₃ by over half."], "values": {"sites": {"Ti1": {"Vzz_1e21_V_per_m2": 2.58, "asymmetry": 0.0, "isotope": "49Ti", "quadrupole_coupling_size_MHz": 15.4, "highest_NQR_line_MHz": 3.3}, "Ti2": {"Vzz_1e21_V_per_m2": 0.13, "asymmetry": 0.0, "isotope": "49Ti", "quadrupole_coupling_size_MHz": 0.77, "highest_NQR_line_MHz": 0.165}, "C1": {"Vzz_1e21_V_per_m2": 0.44, "asymmetry": 0.0}, "C2": {"Vzz_1e21_V_per_m2": 0.35, "asymmetry": 0.0}, "Sb": {"Vzz_1e21_V_per_m2": -27.0, "asymmetry": 0.0, "Vzz_axis": "along c", "isotope": "121Sb", "quadrupole_coupling_size_MHz": 355, "highest_NQR_line_MHz": 106}}}, "structure": {"cell": {"a": 3.145, "c": 23.22}, "sites": [["Ti", "4e", 0, 0, 0.1533], ["Ti", "4f", "1/3", "2/3", 0.0512], ["C", "2a", 0, 0, 0], ["C", "4f", "1/3", "2/3", 0.6082], ["Sb", "2c", "1/3", "2/3", 0.25]], "relaxed_in": "r²SCAN", "starting_structure": "a calculated one from the Open Quantum Materials Database"}, "ground_state": {"method": "r²SCAN", "program": "dft", "energy_above_hull_meV_per_atom": 4, "magnetic_order": "none"}, "notes_on_the_results": {"notes": ["By Löwdin's projections, Sb's p orbital along the axis of Vzz holds 1.39 electrons, and the two across it 1.09 each on average. These counts move charge from anions to cations, so they compare only between sites with like neighbours, and to about 0.03 electron. In our tests such counts followed large changes of a gradient, but not always those of about 10%.", "At Ti1, Ti2, C1 and C2, a coarser mesh of k-points may change the gradient by up to a quarter, or by 0.04 × 10²¹ V/m² where it is small."]}, "run_times": {"this_property": ["r²SCAN single point with electric field gradients, 2 runs (16 atoms): 9 s (768 k-points) and 11 s (1,200 k-points) on 16 vCPUs (AMD EPYC).", "r²SCAN single point (16 atoms, 768 k-points): 11 s on 16 vCPUs (AMD EPYC).", "Together these used 8.3 vCPU-minutes."]}}